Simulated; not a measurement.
{"formula": "Cm(HF)(BF4)2F", "space_group": "P2_1/m", "property": "band gap", "method": {"name": "HSE06, without phonons or spin–orbit coupling, but for the values that name the coupling", "program": "dft", "known_error": "We have no test on such magnets, and in our tests on four magnetic dioxides of actinides HSE06 missed the measured gap by 0.3 eV on average."}, "notes": ["That is with the moments along c, and is only an estimate, since a magnet's band edges may be other states in the two methods.", "Coordinates of k are in the reciprocal axes of the conventional cell.", "The remaining notes are on the crystal's structure and ground state.", "Nearly all the compounds of Cm from which the hull is built are copies of like elements' compounds, so a missing competing phase is likelier than usual.", "r²SCAN can choose the wrong magnetic order, or give one to a crystal that really has none."], "structure": {"cell": {"a": 7.118, "b": 5.868, "c": 8.723, "beta": 112.77}, "sites": [["Cm", "2e", 0.2333, 0.25, 0.157], ["B", "2e", 0.422, 0.25, 0.8111], ["B", "2e", 0.7402, 0.25, 0.549], ["H", "2e", 0.9426, 0.25, 0.3592], ["F", "2a", 0, 0, 0], ["F", "2e", 0.2778, 0.25, 0.8861], ["F", "2e", 0.3313, 0.25, 0.6428], ["F", "2e", 0.5739, 0.25, 0.3966], ["F", "2e", 0.9208, 0.25, 0.5221], ["F", "2e", 0.9465, 0.25, 0.25], ["F", "4f", 0.266, 0.5556, 0.3594], ["F", "4f", 0.4515, 0.5554, 0.1309]], "relaxed_in": "r²SCAN", "starting_structure": "a guess, made by putting other elements into another crystal's structure, with its cell estimated from like compounds, by learned potentials and a fit to DFT's volumes"}, "values": {"band_gap_eV": 7.92, "gap_type": "direct", "valence_top_at": "zone-boundary point k = (0, 0, 0.5)", "conduction_bottom_at": "zone-boundary point k = (0, 0, 0.5)", "least_direct_gap_eV": 7.92, "band_gap_with_spin_orbit_eV": 6.88}, "ground_state": {"method": "r²SCAN", "program": "dft", "energy_above_hull_meV_per_atom": 0, "band_gap_eV": 5.03, "band_gap_with_spin_orbit_eV": 3.98, "magnetic_order": "antiferromagnetic"}, "notes_on_the_results": {"notes": ["The conduction bands are as low at the zone-boundary point k = (0.5, 0, 0), to within 0.01 eV.", "The gap with spin–orbit coupling is HSE06's, less the 1.04 eV that the coupling takes from the gap in r²SCAN on this structure."]}, "run_times": {"this_property": ["HSE06 single point with band energies (28 atoms, 24 k-points, bands at 5 k-points, spin-polarised): 4.1 min on 16 vCPUs (AMD EPYC)."]}}